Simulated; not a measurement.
{"formula": "ZrSnS3", "space_group": "P2_1/m", "property": "electric field gradients and quadrupole couplings", "method": {"name": "r²SCAN+rVV10", "program": "dft", "known_error": "In our tests on 74 crystals, 83 quadrupole couplings of various elements lay typically 10% from the measured ones, and within 25% four times in five, though small ones can be far off."}, "notes": ["The gradients are for atoms at rest. Vzz is the tensor's principal value of largest size. A coupling is the size of eQVzz/h, for the isotope's tabulated quadrupole moment Q (Stone, IAEA, INDC(NDS)-0833, 2021). A site's number counts its element's sites in the structure's order.", "Spin–orbit coupling is left out, which can move the gradients at and beside Sn. In our tests it moved some heavy elements' by next to nothing, and Bi's in Bi₂Se₃ by over half."], "caution": "Some of these results are doubtful; see the notes after them.", "values": {"sites": {"Zr": {"Vzz_1e21_V_per_m2": 3.48, "asymmetry": 0.32, "isotope": "91Zr", "quadrupole_coupling_size_MHz": 14.8, "highest_NQR_line_MHz": 4.36}, "Sn": {"Vzz_1e21_V_per_m2": 11.2, "asymmetry": 0.8}, "S1": {"Vzz_1e21_V_per_m2": 4.73, "asymmetry": 0.0, "Vzz_axis": "towards a neighbouring Sn", "isotope": "33S", "quadrupole_coupling_size_MHz": 7.93, "highest_NQR_line_MHz": 3.96}, "S2": {"Vzz_1e21_V_per_m2": -6.13, "asymmetry": 0.11, "Vzz_axis": "at 20° to its shortest bond (to Zr)", "isotope": "33S", "quadrupole_coupling_size_MHz": 10.3, "highest_NQR_line_MHz": 5.16}, "S3": {"Vzz_1e21_V_per_m2": 1.84, "asymmetry": 0.03, "Vzz_axis": "at 30° to its shortest bond (to Zr)", "isotope": "33S", "quadrupole_coupling_size_MHz": 3.09, "highest_NQR_line_MHz": 1.54}}}, "structure": {"cell": {"a": 7.215, "b": 3.723, "c": 8.948, "beta": 92.67}, "sites": [["Zr", "2e", 0.0651, 0.25, 0.1909], ["Sn", "2e", 0.4548, 0.25, 0.8016], ["S", "2e", 0.0917, 0.25, 0.6732], ["S", "2e", 0.3743, 0.25, 0.3418], ["S", "2e", 0.7973, 0.25, 0.9804]], "relaxed_in": "r²SCAN+rVV10", "starting_structure": "a calculated one from the Alexandria database"}, "ground_state": {"method": "r²SCAN+rVV10", "program": "dft", "energy_above_hull_meV_per_atom": 80, "magnetic_order": "none"}, "notes_on_the_results": {"notes": ["By Löwdin's projections, S1's p orbital along the axis of Vzz holds 1.48 electrons, and the two across it 1.58 each on average; S2's p orbital along the axis of Vzz holds 1.65 electrons, and the two across it 1.47 each on average; S3's p orbital along the axis of Vzz holds 1.54 electrons, and the two across it 1.59 each on average. These counts move charge from anions to cations, so they compare only between sites with like neighbours, and to about 0.03 electron. In our tests an imbalance of under 0.2 electron followed the gradient poorly.", "Where the asymmetry is near 1, Vzz's sign and axis say little.", "The remaining notes are on the crystal's structure and ground state.", "The crystal lies 80 meV per atom above another structure of this formula, a measured one (COD 2001131) in space group Pnma.", "In r²SCAN+rVV10, a gap as narrow as this crystal's is often half the real one, or less."]}, "run_times": {"this_property": ["r²SCAN+rVV10 single point with electric field gradients (10 atoms, 150 k-points): 16 s on 4 vCPUs (AMD EPYC).", "r²SCAN+rVV10 single point (10 atoms, 150 k-points): 21 s on 4 vCPUs (AMD EPYC).", "Together these used 2.5 vCPU-minutes."]}}